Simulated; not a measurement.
{"material": "Hf₄CuSi₄ on Si(111)", "family": "metallic compounds on silicon and germanium", "design": {"semiconductor": "Si", "face": "(111)", "contact": "Hf4CuSi4"}, "name": "Hf₄CuSi₄ on Si(111)", "semiconductor": "Si", "semiconductor_face": "(111)", "contact": "Hf4CuSi4", "contact_structure": "relaxed from COD 7213544", "contact_space_group": "C2/m", "spin": "none, so any magnetic order is left out", "terminating_element": null, "segregated_element": null, "method": "Periodic cells of alternating semiconductor and contact, each with two interfaces and its own orientation of the contact, which takes the strain. The learned potential PET-MAD chose each cell's endings and arrangement. Our DFT code then relaxed all but the semiconductor's middle in r²SCAN (PAW, 480 eV). A barrier joins r²SCAN's Fermi level to the bulk's HSE06 band edges through the electrostatic potential in that middle, with spin–orbit coupling in the valence edge. It and the interface energy are means of the cell's two interfaces. The interface energy is against the bulk semiconductor and the strained contact, whose strain energy is the learned potential's, at the chemical potentials given, which are in the middle of any range that is left free, and against the pure element for any added atoms. That with no reservoir has each cell at the potentials that favour it least, of those that the two crystals allow. A relaxation has settled once its forces are under 0.12 eV/Å and the next step promises under 0.03 eV, or once they are under 0.35 eV/Å and two steps have gained under 0.03 eV.", "check_against_measurements": {"summary": "This method failed its comparison with measurements on such contacts. Against published barriers of 12 compound contacts on Si and Ge, half of them sputtered nitrides and most with one reading, it was 0.30 eV off (root mean square). The difference between two contacts was 0.36 eV off, which is worse than the 0.26 eV of predicting none, and had the right sign in only 7 of 18 pairs that differ by 0.2 eV or more. Three of the nitrides, including the worst miss, had an amorphous layer at the interface, which the calculation lacks, but it fails without them too. SiGe and interface energies are unchecked. So these values are this method's, and aren't known to be a real contact's.", "properties": {}}, "notes": ["every interface is clean and at 0 K; the search lets the outer 3 to 4 Å of each crystal mix, which for a reactive metal can take up most or all of the contact, as that may be only 11 Å thick", "the search is short and can miss the lowest arrangement, and the barriers have no image lowering or band bending", "the k-mesh is shifted to leave out the zone's centre, so states at a band's very edge aren't sampled; a negative barrier means that the Fermi level lies in the band, and its size is rough", "VASP supplied the band edges' small steps from the k-mesh to the true extrema, and the spin–orbit shift"], "caution": "Some of these results are doubtful; see the notes after them.", "electron_barrier_eV": 0.41, "hole_barrier_eV": 0.7, "hse06_band_gap_eV": 1.12, "interface_energy_J_per_m2": -0.05, "interface_energy_with_no_reservoir_J_per_m2": 1.71, "values_are": "means over the cells", "cells_without_a_result": 0, "barrier_standard_error_eV": 0.08, "barrier_standard_error_is": "from the 0.14 eV by which such a contact's cells usually scatter", "chemical_potentials_against_the_elements_eV": {"Si": 0.0, "Hf": -0.89, "Cu": -3.57}, "cells": [{"contact_face": "(001)", "contact_strains_percent": [-1.0, -4.6], "area_angstrom2": 102.5, "formula": "Cu6Hf48Si176", "electron_barrier_eV": 0.35, "hole_barrier_eV": 0.77, "interface_energy_J_per_m2": -0.07, "k_mesh": [4, 4, 1], "largest_force_eV_per_angstrom": 0.041, "relaxation_settled": true, "thickest_mixed_layer_angstrom": 0.0, "contact_atoms": 102, "contact_atoms_over_3.6_angstrom_from_the_semiconductors": 78, "structure_from_the_learned_potential": {"lattice_angstrom": [[-1.923, 9.993, 0.0], [-9.616, -3.331, 0.0], [-3.818, 0.258, 41.327]], "species": ["Si", "Si", "Hf", "Si", "Hf", "Hf", "Hf", "Si", "Hf", "Hf", "Si", "Si", "Hf", "Si", "Hf", "Hf", "Si", "Hf", "Si", "Si", "Si", "Si", "Hf", "Hf", "Si", "Si", "Si", "Si", "Si", "Si", "Si", "Si", "Si", "Si", "Si", "Si", "Si", "Si", "Si", "Si", "Si", "Si", "Si", "Si", "Si", "Si", "Si", "Si", "Si", "Si", "Si", "Si", "Si", "Si", "Si", "Si", "Si", "Si", "Si", "Si", "Si", "Si", "Si", "Si", "Si", "Si", "Si", "Si", "Si", "Si", "Si", "Si", "Si", "Si", "Si", "Si", "Si", "Si", "Si", "Si", "Si", "Si", "Si", "Si", "Si", "Si", "Si", "Si", "Si", "Si", "Si", "Si", "Si", "Si", "Si", "Si", "Si", "Si", "Si", "Si", "Si", "Si", "Si", "Si", "Si", "Si", "Si", "Si", "Si", "Si", "Si", "Si", "Si", "Si", "Si", "Si", "Si", "Si", "Si", "Si", "Si", "Si", "Si", "Si", "Si", "Si", "Si", "Si", "Si", "Si", "Si", "Si", "Si", "Si", "Si", "Si", "Si", "Si", "Si", "Si", "Si", "Si", "Si", "Si", "Si", "Si", "Si", "Si", "Si", "Si", "Si", "Si", "Hf", "Hf", "Si", "Si", "Si", "Hf", "Si", "Si", "Hf", "Hf", "Si", "Hf", "Si", "Si", "Hf", "Hf", "Si", "Hf", "Hf", "Si", "Hf", "Hf", "Si", "Si", "Si", "Si", "Si", "Si", "Si", "Si", "Hf", "Hf", "Hf", "Hf", "Hf", "Hf", "Hf", "Hf", "Hf", "Hf", "Hf", "Hf", "Si", "Si", "Si", "Si", "Si", "Si", "Cu", "Cu", "Cu", "Cu", "Cu", "Cu", "Si", "Si", "Si", "Si", "Si", "Si", "Hf", "Hf", "Hf", "Hf", "Hf", "Hf", "Hf", "Hf", "Hf", "Hf", "Hf", "Hf", "Si", "Si", "Si", "Si", "Si", "Si"], "cartesian_positions_angstrom": [[-3.188, 3.878, -15.602], [-6.727, 4.415, -15.603], [-6.26, 7.034, -15.547], [-10.232, 4.956, -15.555], [-2.749, 6.486, -15.546], [-7.845, -2.425, -15.525], [-1.794, 1.476, -15.524], [-9.258, -0.028, -15.53], [-5.326, 2.033, -15.521], [-8.846, 2.58, -15.504], [-4.17, 8.872, -15.508], [-5.758, -0.569, -15.48], [-4.866, 4.755, -13.744], [-9.534, -1.511, -13.671], [-1.35, 4.176, -13.678], [-8.326, 5.285, -13.674], [-3.457, 2.437, -13.628], [-2.227, 9.162, -13.633], [-7.894, 7.948, -13.618], [-4.398, 7.431, -13.618], [-6.962, 2.944, -13.573], [-10.525, 3.491, -13.567], [-3.887, -0.221, -13.508], [-7.447, 0.292, -13.509], [-3.929, 8.854, -11.473], [-1.953, 5.652, -11.448], [-5.795, -1.053, -11.427], [-9.777, 5.535, -11.427], [-5.891, 5.583, -11.429], [-9.59, -0.951, -11.388], [-7.691, 2.321, -11.37], [-3.84, 2.236, -11.322], [-0.09, 0.098, -10.692], [-7.828, 6.688, -10.675], [-3.929, 6.655, -10.611], [-1.932, 3.427, -10.608], [-3.858, 0.009, -10.586], [-7.661, 0.11, -10.576], [-5.767, 3.385, -10.546], [-9.658, 3.354, -10.524], [-1.941, 9.991, -8.298], [-7.714, 6.65, -8.291], [-3.84, 6.655, -8.253], [-1.895, 3.347, -8.244], [-3.839, -0.029, -8.227], [-7.671, 0.003, -8.22], [-5.737, 3.337, -8.21], [-9.598, 3.335, -8.197], [-7.7, -2.237, -7.482], [-5.777, 7.739, -7.473], [-1.916, 1.114, -7.476], [-1.923, 7.778, -7.469], [-7.673, 4.447, -7.453], [-5.749, 1.113, -7.456], [-3.821, 4.447, -7.45], [-9.6, 1.114, -7.447], [-7.693, -2.221, -5.104], [-9.616, 1.11, -5.104], [-5.77, 7.773, -5.104], [-5.77, 1.11, -5.104], [-7.693, 4.442, -5.104], [-1.923, 7.773, -5.104], [-1.923, 1.11, -5.104], [-3.846, 4.442, -5.104], [-5.77, -1.11, -4.318], [-7.693, 2.221, -4.318], [-3.846, 8.883, -4.318], [-3.846, 2.221, -4.318], [-5.77, 5.552, -4.318], [-9.616, 5.552, -4.318], [-9.616, -1.11, -4.318], [-1.923, 5.552, -4.318], [-5.77, -1.11, -1.963], [-7.693, 2.221, -1.963], [-3.846, 8.883, -1.963], [-3.846, 2.221, -1.963], [-5.77, 5.552, -1.963], [-9.616, 5.552, -1.963], [-9.616, -1.11, -1.963], [-1.923, 5.552, -1.963], [-3.846, 0.0, -1.178], [-5.77, 3.331, -1.178], [-1.923, 9.993, -1.178], [-1.923, 3.331, -1.178], [-3.846, 6.662, -1.178], [-7.693, 6.662, -1.178], [-7.693, 0.0, -1.178], [-9.616, 3.331, -1.178], [-3.846, 0.0, 1.178], [-5.77, 3.331, 1.178], [-1.923, 9.993, 1.178], [-1.923, 3.331, 1.178], [-3.846, 6.662, 1.178], [-7.693, 6.662, 1.178], [-7.693, 0.0, 1.178], [-9.616, 3.331, 1.178], [-1.923, 1.11, 1.963], [-3.846, 4.442, 1.963], [-7.693, -2.221, 1.963], [-9.616, 1.11, 1.963], [-1.923, 7.773, 1.963], [-5.77, 7.773, 1.963], [-5.77, 1.11, 1.963], [-7.693, 4.442, 1.963], [-1.923, 1.11, 4.318], [-3.846, 4.442, 4.318], [-7.693, -2.221, 4.318], [-9.616, 1.11, 4.318], [-1.923, 7.773, 4.318], [-5.77, 7.773, 4.318], [-5.77, 1.11, 4.318], [-7.693, 4.442, 4.318], [-9.616, -1.11, 5.104], [-1.923, 5.552, 5.104], [-5.77, -1.11, 5.104], [-7.693, 2.221, 5.104], [-9.616, 5.552, 5.104], [-3.846, 8.883, 5.104], [-3.846, 2.221, 5.104], [-5.77, 5.552, 5.104], [-3.865, 8.88, 7.447], [-5.794, -1.113, 7.454], [-9.643, 5.546, 7.451], [-5.79, 5.545, 7.454], [-9.628, -1.116, 7.475], [-1.923, 5.548, 7.471], [-7.69, 2.254, 7.474], [-3.842, 2.234, 7.481], [-3.864, 6.659, 8.194], [-7.726, 6.657, 8.205], [-3.871, -0.007, 8.218], [-7.706, 0.026, 8.221], [-1.953, 9.975, 8.243], [-9.622, 3.341, 8.261], [-5.751, 3.34, 8.289], [-1.91, 3.333, 8.294], [-3.806, 6.639, 10.522], [-7.695, 6.612, 10.541], [-3.883, -0.117, 10.576], [-7.694, -0.013, 10.581], [-1.92, 9.894, 10.61], [-9.528, 3.345, 10.626], [-5.634, 3.297, 10.676], [-1.843, 3.236, 10.69], [-7.704, -2.24, 11.32], [-5.772, 7.667, 11.378], [-1.957, 0.954, 11.379], [-7.558, 4.418, 11.424], [-5.755, 1.039, 11.42], [-3.692, 4.461, 11.428], [-1.896, 7.67, 11.455], [-9.544, 1.138, 11.471], [-7.672, 0.178, 13.497], [-4.113, -0.332, 13.509], [-2.965, 6.46, 13.569], [-6.531, 7.009, 13.57], [-9.095, 2.52, 13.614], [-1.644, 4.123, 13.624], [-5.589, 2.009, 13.614], [-8.109, -2.477, 13.621], [-5.168, 4.671, 13.664], [-2.518, 9.106, 13.686], [-2.025, 1.47, 13.669], [-8.632, 5.194, 13.732], [-5.805, 0.531, 15.474], [-9.315, 1.08, 15.501], [-4.644, 7.374, 15.499], [-6.238, -2.072, 15.514], [-2.305, -0.011, 15.532], [-9.765, -1.517, 15.52], [-3.716, 2.385, 15.518], [-3.258, 4.999, 15.547], [-10.738, 3.466, 15.542], [-7.226, 2.919, 15.537], [-6.765, 5.541, 15.596], [-10.297, 6.077, 15.604], [-6.518, 7.008, 17.447], [-5.566, 1.993, 17.436], [-8.12, -2.436, 17.446], [-9.086, 2.544, 17.446], [-2.042, 1.453, 17.43], [-3.008, 6.448, 17.445], [-4.154, -0.377, 17.463], [-5.109, 4.602, 17.487], [-7.662, 0.168, 17.456], [-8.633, 5.157, 17.498], [-1.579, 4.058, 17.457], [-2.559, 9.059, 17.482], [-7.219, 2.906, 19.366], [-6.259, -2.086, 19.367], [-10.747, 3.461, 19.363], [-9.79, -1.532, 19.358], [-4.658, 7.353, 19.37], [-3.697, 2.355, 19.36], [-6.749, 5.624, 19.404], [-5.793, 0.625, 19.392], [-10.285, 6.178, 19.401], [-9.315, 1.174, 19.388], [-2.275, 0.076, 19.392], [-3.222, 5.065, 19.392], [-8.65, 5.106, 20.664], [-7.689, 0.11, 20.664], [-2.568, 8.994, 20.663], [-1.595, 3.993, 20.661], [-4.167, -0.443, 20.667], [-5.117, 4.549, 20.664], [-6.066, -0.959, 21.934], [-7.018, 4.029, 21.923], [-9.588, -0.409, 21.931], [-10.554, 4.584, 21.919], [-3.489, 3.471, 21.931], [-4.466, 8.474, 21.929], [-5.591, 1.749, 21.964], [-6.558, 6.749, 21.958], [-9.121, 2.304, 21.955], [-8.162, -2.689, 21.956], [-3.031, 6.188, 21.95], [-2.068, 1.194, 21.961], [-8.671, 5.053, 23.825], [-7.718, 0.049, 23.865], [-2.58, 8.941, 23.832], [-1.612, 3.926, 23.859], [-4.185, -0.508, 23.861], [-5.128, 4.482, 23.842], [-8.219, 7.668, 23.877], [-7.262, 2.656, 23.88], [-9.817, -1.772, 23.887], [-10.79, 3.205, 23.876], [-3.724, 2.1, 23.895], [-4.684, 7.096, 23.878]]}, "structure_relaxed_in_r2scan": {"lattice_angstrom": [[-1.923, 9.993, 0.0], [-9.616, -3.331, 0.0], [-3.731, 0.209, 41.437]], "species": ["Si", "Si", "Hf", "Si", "Hf", "Hf", "Hf", "Si", "Hf", "Hf", "Si", "Si", "Hf", "Si", "Hf", "Hf", "Si", "Hf", "Si", "Si", "Si", "Si", "Hf", "Hf", "Si", "Si", "Si", "Si", "Si", "Si", "Si", "Si", "Si", "Si", "Si", "Si", "Si", "Si", "Si", "Si", "Si", "Si", "Si", "Si", "Si", "Si", "Si", "Si", "Si", "Si", "Si", "Si", "Si", "Si", "Si", "Si", "Si", "Si", "Si", "Si", "Si", "Si", "Si", "Si", "Si", "Si", "Si", "Si", "Si", "Si", "Si", "Si", "Si", "Si", "Si", "Si", "Si", "Si", "Si", "Si", "Si", "Si", "Si", "Si", "Si", "Si", "Si", "Si", "Si", "Si", "Si", "Si", "Si", "Si", "Si", "Si", "Si", "Si", "Si", "Si", "Si", "Si", "Si", "Si", "Si", "Si", "Si", "Si", "Si", "Si", "Si", "Si", "Si", "Si", "Si", "Si", "Si", "Si", "Si", "Si", "Si", "Si", "Si", "Si", "Si", "Si", "Si", "Si", "Si", "Si", "Si", "Si", "Si", "Si", "Si", "Si", "Si", "Si", "Si", "Si", "Si", "Si", "Si", "Si", "Si", "Si", "Si", "Si", "Si", "Si", "Si", "Si", "Hf", "Hf", "Si", "Si", "Si", "Hf", "Si", "Si", "Hf", "Hf", "Si", "Hf", "Si", "Si", "Hf", "Hf", "Si", "Hf", "Hf", "Si", "Hf", "Hf", "Si", "Si", "Si", "Si", "Si", "Si", "Si", "Si", "Hf", "Hf", "Hf", "Hf", "Hf", "Hf", "Hf", "Hf", "Hf", "Hf", "Hf", "Hf", "Si", "Si", "Si", "Si", "Si", "Si", "Cu", "Cu", "Cu", "Cu", "Cu", "Cu", "Si", "Si", "Si", "Si", "Si", "Si", "Hf", "Hf", "Hf", "Hf", "Hf", "Hf", "Hf", "Hf", "Hf", "Hf", "Hf", "Hf", "Si", "Si", "Si", "Si", "Si", "Si"], "cartesian_positions_angstrom": [[-3.268, 3.897, -15.684], [-6.807, 4.428, -15.676], [-6.342, 7.055, -15.655], [-10.327, 4.983, -15.625], [-2.842, 6.516, -15.642], [-7.912, -2.395, -15.605], [-1.856, 1.517, -15.597], [-9.31, 0.014, -15.592], [-5.385, 2.063, -15.605], [-8.932, 2.614, -15.602], [-4.239, 8.896, -15.547], [-5.81, -0.559, -15.526], [-4.958, 4.767, -13.835], [-9.605, -1.473, -13.718], [-1.45, 4.209, -13.798], [-8.446, 5.266, -13.769], [-3.532, 2.466, -13.676], [-2.297, 9.18, -13.66], [-7.952, 7.913, -13.691], [-4.498, 7.413, -13.679], [-7.049, 2.953, -13.661], [-10.628, 3.501, -13.675], [-3.939, -0.218, -13.514], [-7.482, 0.276, -13.54], [-3.937, 8.868, -11.47], [-1.95, 5.634, -11.483], [-5.78, -1.056, -11.461], [-9.743, 5.578, -11.436], [-5.845, 5.601, -11.45], [-9.587, -1.044, -11.401], [-7.67, 2.3, -11.41], [-3.832, 2.197, -11.352], [-0.078, 0.049, -10.61], [-7.783, 6.699, -10.652], [-3.901, 6.663, -10.593], [-1.923, 3.394, -10.62], [-3.858, 0.007, -10.539], [-7.663, 0.083, -10.587], [-5.753, 3.379, -10.57], [-9.641, 3.358, -10.574], [-1.921, 9.981, -8.242], [-7.685, 6.664, -8.274], [-3.813, 6.663, -8.242], [-1.884, 3.331, -8.251], [-3.83, -0.038, -8.196], [-7.672, -0.004, -8.225], [-5.727, 3.336, -8.227], [-9.58, 3.335, -8.231], [-7.68, -2.234, -7.469], [-5.753, 7.736, -7.454], [-1.907, 1.108, -7.463], [-1.897, 7.764, -7.455], [-7.662, 4.447, -7.462], [-5.748, 1.113, -7.46], [-3.807, 4.444, -7.458], [-9.594, 1.118, -7.457], [-7.693, -2.221, -5.104], [-9.616, 1.11, -5.104], [-5.77, 7.773, -5.104], [-5.77, 1.11, -5.104], [-7.693, 4.442, -5.104], [-1.923, 7.773, -5.104], [-1.923, 1.11, -5.104], [-3.846, 4.442, -5.104], [-5.77, -1.11, -4.318], [-7.693, 2.221, -4.318], [-3.846, 8.883, -4.318], [-3.846, 2.221, -4.318], [-5.77, 5.552, -4.318], [-9.616, 5.552, -4.318], [-9.616, -1.11, -4.318], [-1.923, 5.552, -4.318], [-5.77, -1.11, -1.963], [-7.693, 2.221, -1.963], [-3.846, 8.883, -1.963], [-3.846, 2.221, -1.963], [-5.77, 5.552, -1.963], [-9.616, 5.552, -1.963], [-9.616, -1.11, -1.963], [-1.923, 5.552, -1.963], [-3.846, 0.0, -1.178], [-5.77, 3.331, -1.178], [-1.923, 9.993, -1.178], [-1.923, 3.331, -1.178], [-3.846, 6.662, -1.178], [-7.693, 6.662, -1.178], [-7.693, 0.0, -1.178], [-9.616, 3.331, -1.178], [-3.846, 0.0, 1.178], [-5.77, 3.331, 1.178], [-1.923, 9.993, 1.178], [-1.923, 3.331, 1.178], [-3.846, 6.662, 1.178], [-7.693, 6.662, 1.178], [-7.693, 0.0, 1.178], [-9.616, 3.331, 1.178], [-1.923, 1.11, 1.963], [-3.846, 4.442, 1.963], [-7.693, -2.221, 1.963], [-9.616, 1.11, 1.963], [-1.923, 7.773, 1.963], [-5.77, 7.773, 1.963], [-5.77, 1.11, 1.963], [-7.693, 4.442, 1.963], [-1.923, 1.11, 4.318], [-3.846, 4.442, 4.318], [-7.693, -2.221, 4.318], [-9.616, 1.11, 4.318], [-1.923, 7.773, 4.318], [-5.77, 7.773, 4.318], [-5.77, 1.11, 4.318], [-7.693, 4.442, 4.318], [-9.616, -1.11, 5.104], [-1.923, 5.552, 5.104], [-5.77, -1.11, 5.104], [-7.693, 2.221, 5.104], [-9.616, 5.552, 5.104], [-3.846, 8.883, 5.104], [-3.846, 2.221, 5.104], [-5.77, 5.552, 5.104], [-3.878, 8.877, 7.453], [-5.801, -1.113, 7.456], [-9.665, 5.549, 7.454], [-5.808, 5.548, 7.459], [-9.641, -1.108, 7.459], [-1.956, 5.563, 7.453], [-7.715, 2.259, 7.453], [-3.867, 2.235, 7.466], [-3.89, 6.66, 8.225], [-7.746, 6.658, 8.219], [-3.878, 0.003, 8.218], [-7.719, 0.038, 8.191], [-1.974, 9.995, 8.243], [-9.656, 3.332, 8.24], [-5.783, 3.332, 8.273], [-1.934, 3.346, 8.236], [-3.83, 6.639, 10.564], [-7.722, 6.616, 10.558], [-3.893, -0.086, 10.576], [-7.702, -0.01, 10.531], [-1.939, 9.929, 10.607], [-9.568, 3.332, 10.59], [-5.687, 3.292, 10.652], [-1.86, 3.28, 10.6], [-7.725, -2.201, 11.34], [-5.806, 7.69, 11.401], [-1.971, 1.041, 11.383], [-7.622, 4.398, 11.438], [-5.781, 1.048, 11.445], [-3.728, 4.422, 11.425], [-1.904, 7.693, 11.475], [-9.546, 1.127, 11.461], [-7.648, 0.202, 13.49], [-4.109, -0.293, 13.525], [-2.891, 6.476, 13.649], [-6.474, 7.026, 13.636], [-9.026, 2.564, 13.653], [-1.607, 4.127, 13.626], [-5.565, 2.064, 13.667], [-8.069, -2.479, 13.654], [-5.083, 4.711, 13.73], [-2.456, 9.1, 13.775], [-1.988, 1.456, 13.697], [-8.57, 5.214, 13.801], [-5.788, 0.545, 15.501], [-9.284, 1.083, 15.516], [-4.591, 7.365, 15.572], [-6.214, -2.076, 15.577], [-2.287, -0.029, 15.567], [-9.741, -1.53, 15.571], [-3.687, 2.381, 15.574], [-3.198, 4.996, 15.588], [-10.682, 3.463, 15.613], [-7.183, 2.925, 15.623], [-6.717, 5.551, 15.641], [-10.254, 6.082, 15.654], [-6.488, 7.009, 17.506], [-5.531, 1.988, 17.491], [-8.092, -2.44, 17.501], [-9.05, 2.536, 17.497], [-2.019, 1.439, 17.472], [-2.967, 6.443, 17.502], [-4.135, -0.37, 17.49], [-5.072, 4.604, 17.53], [-7.63, 0.17, 17.486], [-8.604, 5.158, 17.546], [-1.539, 4.049, 17.492], [-2.533, 9.062, 17.522], [-7.19, 2.896, 19.41], [-6.242, -2.098, 19.419], [-10.714, 3.453, 19.406], [-9.772, -1.545, 19.402], [-4.631, 7.342, 19.416], [-3.671, 2.345, 19.409], [-6.728, 5.61, 19.446], [-5.769, 0.609, 19.432], [-10.27, 6.165, 19.446], [-9.291, 1.153, 19.426], [-2.257, 0.056, 19.427], [-3.195, 5.049, 19.432], [-8.63, 5.096, 20.7], [-7.669, 0.1, 20.699], [-2.55, 8.979, 20.703], [-1.574, 3.985, 20.698], [-4.148, -0.455, 20.702], [-5.094, 4.544, 20.696], [-6.046, -0.954, 21.975], [-6.99, 4.028, 21.956], [-9.568, -0.41, 21.97], [-10.531, 4.582, 21.954], [-3.464, 3.474, 21.976], [-4.449, 8.474, 21.968], [-5.565, 1.744, 22.0], [-6.546, 6.739, 21.995], [-9.094, 2.297, 21.983], [-8.147, -2.697, 21.992], [-3.012, 6.18, 21.985], [-2.05, 1.185, 21.993], [-8.653, 5.032, 23.857], [-7.705, 0.028, 23.918], [-2.571, 8.919, 23.871], [-1.583, 3.898, 23.914], [-4.18, -0.52, 23.91], [-5.108, 4.459, 23.883], [-8.207, 7.655, 23.906], [-7.242, 2.638, 23.903], [-9.804, -1.789, 23.912], [-10.769, 3.181, 23.897], [-3.699, 2.09, 23.933], [-4.674, 7.078, 23.9]]}}, {"contact_face": "(001)", "contact_strains_percent": [5.1, -5.6], "area_angstrom2": 89.7, "formula": "Cu5Hf44Si152", "electron_barrier_eV": 0.42, "hole_barrier_eV": 0.7, "interface_energy_J_per_m2": -0.04, "k_mesh": [4, 4, 1], "largest_force_eV_per_angstrom": 0.068, "relaxation_settled": true, "thickest_mixed_layer_angstrom": 0.0, "contact_atoms": 89, "contact_atoms_over_3.6_angstrom_from_the_semiconductors": 65, "structure_from_the_learned_potential": {"lattice_angstrom": [[-1.923, 9.993, 0.0], [-7.693, -6.662, 0.0], [-1.695, -4.02, 41.618]], "species": ["Si", "Hf", "Si", "Si", "Hf", "Si", "Si", "Hf", "Hf", "Hf", "Si", "Hf", "Hf", "Hf", "Si", "Hf", "Si", "Hf", "Si", "Si", "Hf", "Hf", "Si", "Si", "Si", "Si", "Si", "Si", "Si", "Si", "Si", "Si", "Si", "Si", "Si", "Si", "Si", "Si", "Si", "Si", "Si", "Si", "Si", "Si", "Si", "Si", "Si", "Si", "Si", "Si", "Si", "Si", "Si", "Si", "Si", "Si", "Si", "Si", "Si", "Si", "Si", "Si", "Si", "Si", "Si", "Si", "Si", "Si", "Si", "Si", "Si", "Si", "Si", "Si", "Si", "Si", "Si", "Si", "Si", "Si", "Si", "Si", "Si", "Si", "Si", "Si", "Si", "Si", "Si", "Si", "Si", "Si", "Si", "Si", "Si", "Si", "Si", "Si", "Si", "Si", "Si", "Si", "Si", "Si", "Si", "Si", "Si", "Si", "Si", "Si", "Si", "Si", "Si", "Si", "Si", "Si", "Si", "Si", "Si", "Si", "Si", "Si", "Si", "Si", "Si", "Si", "Si", "Si", "Si", "Si", "Si", "Si", "Si", "Si", "Hf", "Hf", "Si", "Si", "Hf", "Si", "Hf", "Si", "Hf", "Hf", "Hf", "Si", "Hf", "Hf", "Hf", "Si", "Si", "Si", "Hf", "Si", "Hf", "Si", "Si", "Si", "Si", "Si", "Si", "Hf", "Hf", "Hf", "Hf", "Hf", "Hf", "Hf", "Hf", "Hf", "Hf", "Si", "Si", "Si", "Si", "Si", "Cu", "Cu", "Cu", "Cu", "Cu", "Si", "Si", "Si", "Si", "Si", "Hf", "Hf", "Hf", "Hf", "Hf", "Hf", "Hf", "Hf", "Hf", "Hf", "Si", "Si", "Si", "Si", "Si"], "cartesian_positions_angstrom": [[-6.478, 0.897, -15.798], [-7.038, 3.644, -15.78], [-2.294, 6.934, -15.766], [-3.056, 1.553, -15.757], [-3.594, 4.293, -15.745], [-7.276, -4.45, -15.729], [-5.73, 6.248, -15.713], [-0.884, -0.334, -15.702], [-7.737, -1.686, -15.702], [-4.308, -1.004, -15.679], [-1.977, 5.39, -13.976], [-8.314, 1.252, -13.942], [-4.948, 1.99, -13.897], [-1.504, 2.591, -13.882], [-5.553, 4.692, -13.849], [-5.694, -3.404, -13.829], [-6.959, -5.936, -13.802], [-4.117, 7.282, -13.784], [-6.093, -0.542, -13.701], [-2.722, 0.076, -13.69], [-7.886, -1.914, -12.188], [-3.556, 4.499, -12.152], [-1.953, 6.712, -11.908], [-5.864, 5.908, -11.697], [-7.535, -4.596, -11.67], [-3.55, 1.944, -11.6], [-7.518, 2.355, -11.566], [-1.899, -1.001, -11.506], [-5.656, -0.952, -11.314], [-5.633, 3.495, -10.747], [-1.775, 3.217, -10.65], [-9.503, 3.282, -10.64], [-5.855, -3.247, -10.61], [-3.927, 6.814, -10.618], [-7.61, 0.261, -10.511], [-3.736, -0.031, -10.435], [-5.74, 3.358, -8.343], [-9.603, 3.335, -8.273], [-1.905, 3.287, -8.278], [-5.786, -3.352, -8.241], [-3.85, 6.662, -8.245], [-7.706, 0.013, -8.193], [-3.847, 0.002, -8.127], [-3.826, 4.426, -7.493], [-7.673, 4.419, -7.479], [-7.705, -2.23, -7.472], [-5.781, 1.152, -7.46], [-1.936, 7.788, -7.458], [-3.858, -2.245, -7.452], [-1.894, 1.101, -7.439], [-7.693, -2.221, -5.104], [-1.923, 7.773, -5.104], [-5.77, 1.11, -5.104], [-7.693, 4.442, -5.104], [-1.923, 1.11, -5.104], [-3.846, 4.442, -5.104], [-3.846, -2.221, -5.104], [-5.77, -1.11, -4.318], [-7.693, 2.221, -4.318], [-3.846, 2.221, -4.318], [-5.77, 5.552, -4.318], [-7.693, -4.442, -4.318], [-1.923, 5.552, -4.318], [-1.923, -1.11, -4.318], [-5.77, -1.11, -1.963], [-7.693, 2.221, -1.963], [-3.846, 2.221, -1.963], [-5.77, 5.552, -1.963], [-7.693, -4.442, -1.963], [-1.923, 5.552, -1.963], [-1.923, -1.11, -1.963], [-3.846, 0.0, -1.178], [-5.77, 3.331, -1.178], [-1.923, 3.331, -1.178], [-3.846, 6.662, -1.178], [-5.77, -3.331, -1.178], [-7.693, 0.0, -1.178], [-1.923, 9.993, -1.178], [-3.846, 0.0, 1.178], [-5.77, 3.331, 1.178], [-1.923, 3.331, 1.178], [-3.846, 6.662, 1.178], [-5.77, -3.331, 1.178], [-7.693, 0.0, 1.178], [-1.923, 9.993, 1.178], [-1.923, 1.11, 1.963], [-3.846, 4.442, 1.963], [-7.693, -2.221, 1.963], [-1.923, 7.773, 1.963], [-3.846, -2.221, 1.963], [-5.77, 1.11, 1.963], [-7.693, 4.442, 1.963], [-1.923, 1.11, 4.318], [-3.846, 4.442, 4.318], [-7.693, -2.221, 4.318], [-1.923, 7.773, 4.318], [-3.846, -2.221, 4.318], [-5.77, 1.11, 4.318], [-7.693, 4.442, 4.318], [-7.693, -4.442, 5.104], [-1.923, 5.552, 5.104], [-5.77, -1.11, 5.104], [-7.693, 2.221, 5.104], [-1.923, -1.11, 5.104], [-3.846, 2.221, 5.104], [-5.77, 5.552, 5.104], [-1.952, 5.559, 7.439], [-7.683, 2.243, 7.45], [-1.913, -1.13, 7.456], [-5.76, -1.154, 7.459], [-3.835, 2.227, 7.47], [-5.789, 5.572, 7.478], [-7.709, -4.425, 7.491], [-7.693, -0.002, 8.129], [-3.836, -0.015, 8.188], [-9.616, 3.33, 8.234], [-5.754, 3.35, 8.235], [-1.94, 3.372, 8.275], [-3.86, 6.656, 8.276], [-5.795, -3.359, 8.345], [-7.798, 0.04, 10.437], [-3.928, -0.252, 10.505], [-9.535, 3.192, 10.605], [-5.676, 3.25, 10.602], [-3.96, 6.719, 10.643], [-2.07, 3.457, 10.645], [-5.905, -3.499, 10.751], [-5.877, 0.961, 11.309], [-1.946, 7.674, 11.498], [-4.027, -2.346, 11.563], [-8.002, -1.93, 11.611], [-4.005, 4.599, 11.665], [-7.599, 4.081, 11.689], [-1.89, -0.05, 11.902], [-7.98, -4.494, 12.144], [-3.642, 1.917, 12.183], [-8.812, -0.071, 13.681], [-5.44, 0.547, 13.694], [-9.336, 2.717, 13.774], [-4.578, 5.939, 13.797], [-5.842, 3.411, 13.816], [-5.982, -4.685, 13.841], [-6.575, -1.99, 13.882], [-2.338, 4.078, 13.872], [-3.22, -1.249, 13.937], [-1.863, 1.282, 13.97], [-7.224, 1.007, 15.668], [-2.956, 6.999, 15.69], [-3.796, 1.687, 15.69], [-7.725, 3.752, 15.706], [-4.259, 4.456, 15.72], [-8.474, -1.548, 15.744], [-7.937, -4.292, 15.737], [-1.545, -0.265, 15.76], [-4.494, -3.641, 15.772], [-5.055, -0.893, 15.794], [-6.09, -4.725, 17.627], [-8.786, -0.046, 17.608], [-1.88, 1.293, 17.6], [-4.536, 5.95, 17.622], [-5.354, 0.625, 17.616], [-6.627, -1.984, 17.676], [-9.302, 2.689, 17.649], [-2.388, 4.023, 17.639], [-3.158, -1.308, 17.663], [-5.854, 3.362, 17.628], [-7.197, 0.973, 19.529], [-7.96, -4.361, 19.52], [-2.953, 6.972, 19.528], [-3.732, 1.64, 19.519], [-4.489, -3.693, 19.524], [-7.734, 3.85, 19.549], [-8.518, -1.475, 19.554], [-1.583, -0.135, 19.542], [-4.279, 4.516, 19.543], [-5.048, -0.803, 19.558], [-9.307, 2.663, 20.807], [-2.388, 3.988, 20.809], [-3.144, -1.335, 20.807], [-5.84, 3.322, 20.809], [-6.613, -2.004, 20.808], [-8.175, -3.217, 22.05], [-3.174, 8.12, 22.065], [-3.947, 2.778, 22.066], [-4.706, -2.544, 22.054], [-7.412, 2.124, 22.06], [-8.738, -0.325, 22.085], [-1.802, 1.004, 22.089], [-4.503, 5.666, 22.08], [-5.268, 0.343, 22.088], [-6.03, -4.992, 22.078], [-9.295, 2.612, 23.979], [-2.375, 3.952, 23.943], [-3.145, -1.379, 23.965], [-5.847, 3.286, 23.957], [-6.6, -2.035, 23.931], [-7.875, -4.638, 23.993], [-2.923, 6.692, 23.988], [-3.657, 1.356, 24.009], [-6.367, 6.025, 23.999], [-7.139, 0.712, 23.984]]}, "structure_relaxed_in_r2scan": {"lattice_angstrom": [[-1.923, 9.993, 0.0], [-7.693, -6.662, 0.0], [-1.695, -4.016, 41.63]], "species": ["Si", "Hf", "Si", "Si", "Hf", "Si", "Si", "Hf", "Hf", "Hf", "Si", "Hf", "Hf", "Hf", "Si", "Hf", "Si", "Hf", "Si", "Si", "Hf", "Hf", "Si", "Si", "Si", "Si", "Si", "Si", "Si", "Si", "Si", "Si", "Si", "Si", "Si", "Si", "Si", "Si", "Si", "Si", "Si", "Si", "Si", "Si", "Si", "Si", "Si", "Si", "Si", "Si", "Si", "Si", "Si", "Si", "Si", "Si", "Si", "Si", "Si", "Si", "Si", "Si", "Si", "Si", "Si", "Si", "Si", "Si", "Si", "Si", "Si", "Si", "Si", "Si", "Si", "Si", "Si", "Si", "Si", "Si", "Si", "Si", "Si", "Si", "Si", "Si", "Si", "Si", "Si", "Si", "Si", "Si", "Si", "Si", "Si", "Si", "Si", "Si", "Si", "Si", "Si", "Si", "Si", "Si", "Si", "Si", "Si", "Si", "Si", "Si", "Si", "Si", "Si", "Si", "Si", "Si", "Si", "Si", "Si", "Si", "Si", "Si", "Si", "Si", "Si", "Si", "Si", "Si", "Si", "Si", "Si", "Si", "Si", "Si", "Hf", "Hf", "Si", "Si", "Hf", "Si", "Hf", "Si", "Hf", "Hf", "Hf", "Si", "Hf", "Hf", "Hf", "Si", "Si", "Si", "Hf", "Si", "Hf", "Si", "Si", "Si", "Si", "Si", "Si", "Hf", "Hf", "Hf", "Hf", "Hf", "Hf", "Hf", "Hf", "Hf", "Hf", "Si", "Si", "Si", "Si", "Si", "Cu", "Cu", "Cu", "Cu", "Cu", "Si", "Si", "Si", "Si", "Si", "Hf", "Hf", "Hf", "Hf", "Hf", "Hf", "Hf", "Hf", "Hf", "Hf", "Si", "Si", "Si", "Si", "Si"], "cartesian_positions_angstrom": [[-6.49, 0.884, -15.798], [-7.034, 3.64, -15.787], [-2.297, 6.946, -15.766], [-3.052, 1.534, -15.769], [-3.591, 4.293, -15.784], [-7.272, -4.455, -15.731], [-5.725, 6.242, -15.721], [-0.869, -0.331, -15.744], [-7.747, -1.685, -15.704], [-4.31, -1.006, -15.691], [-1.995, 5.391, -13.978], [-8.302, 1.266, -13.946], [-4.916, 1.971, -13.923], [-1.521, 2.563, -13.881], [-5.533, 4.647, -13.871], [-5.698, -3.448, -13.789], [-6.97, -5.965, -13.81], [-4.132, 7.253, -13.77], [-6.116, -0.542, -13.749], [-2.693, 0.049, -13.738], [-7.899, -1.92, -12.195], [-3.54, 4.503, -12.142], [-1.946, 6.714, -11.928], [-5.834, 5.915, -11.747], [-7.536, -4.571, -11.686], [-3.547, 1.99, -11.583], [-7.514, 2.344, -11.558], [-1.869, -1.01, -11.528], [-5.672, -0.973, -11.319], [-5.634, 3.497, -10.729], [-1.753, 3.23, -10.611], [-9.49, 3.311, -10.644], [-5.827, -3.252, -10.604], [-3.895, 6.82, -10.597], [-7.631, 0.25, -10.496], [-3.732, -0.031, -10.482], [-5.757, 3.364, -8.331], [-9.615, 3.346, -8.278], [-1.919, 3.283, -8.258], [-5.793, -3.36, -8.237], [-3.858, 6.659, -8.23], [-7.706, 0.005, -8.186], [-3.858, 0.004, -8.16], [-3.839, 4.424, -7.48], [-7.684, 4.418, -7.468], [-7.709, -2.235, -7.465], [-5.783, 1.15, -7.461], [-1.937, 7.793, -7.462], [-3.866, -2.24, -7.457], [-1.909, 1.095, -7.438], [-7.693, -2.221, -5.104], [-1.923, 7.773, -5.104], [-5.77, 1.11, -5.104], [-7.693, 4.442, -5.104], [-1.923, 1.11, -5.104], [-3.846, 4.442, -5.104], [-3.846, -2.221, -5.104], [-5.77, -1.11, -4.318], [-7.693, 2.221, -4.318], [-3.846, 2.221, -4.318], [-5.77, 5.552, -4.318], [-7.693, -4.442, -4.318], [-1.923, 5.552, -4.318], [-1.923, -1.11, -4.318], [-5.77, -1.11, -1.963], [-7.693, 2.221, -1.963], [-3.846, 2.221, -1.963], [-5.77, 5.552, -1.963], [-7.693, -4.442, -1.963], [-1.923, 5.552, -1.963], [-1.923, -1.11, -1.963], [-3.846, 0.0, -1.178], [-5.77, 3.331, -1.178], [-1.923, 3.331, -1.178], [-3.846, 6.662, -1.178], [-5.77, -3.331, -1.178], [-7.693, 0.0, -1.178], [-1.923, 9.993, -1.178], [-3.846, 0.0, 1.178], [-5.77, 3.331, 1.178], [-1.923, 3.331, 1.178], [-3.846, 6.662, 1.178], [-5.77, -3.331, 1.178], [-7.693, 0.0, 1.178], [-1.923, 9.993, 1.178], [-1.923, 1.11, 1.963], [-3.846, 4.442, 1.963], [-7.693, -2.221, 1.963], [-1.923, 7.773, 1.963], [-3.846, -2.221, 1.963], [-5.77, 1.11, 1.963], [-7.693, 4.442, 1.963], [-1.923, 1.11, 4.318], [-3.846, 4.442, 4.318], [-7.693, -2.221, 4.318], [-1.923, 7.773, 4.318], [-3.846, -2.221, 4.318], [-5.77, 1.11, 4.318], [-7.693, 4.442, 4.318], [-7.693, -4.442, 5.104], [-1.923, 5.552, 5.104], [-5.77, -1.11, 5.104], [-7.693, 2.221, 5.104], [-1.923, -1.11, 5.104], [-3.846, 2.221, 5.104], [-5.77, 5.552, 5.104], [-1.937, 5.568, 7.437], [-7.674, 2.239, 7.456], [-1.912, -1.131, 7.461], [-5.756, -1.151, 7.46], [-3.831, 2.236, 7.464], [-5.779, 5.576, 7.467], [-7.7, -4.424, 7.479], [-7.681, -0.005, 8.159], [-3.835, -0.004, 8.184], [-9.606, 3.334, 8.226], [-5.748, 3.36, 8.234], [-1.927, 3.379, 8.256], [-3.847, 6.647, 8.276], [-5.782, -3.365, 8.331], [-7.806, 0.035, 10.48], [-3.908, -0.249, 10.494], [-9.564, 3.176, 10.591], [-5.707, 3.254, 10.6], [-3.972, 6.685, 10.641], [-2.092, 3.438, 10.609], [-5.905, -3.497, 10.728], [-5.867, 0.977, 11.317], [-1.977, 7.677, 11.521], [-4.026, -2.342, 11.555], [-8.006, -1.978, 11.593], [-4.002, 4.574, 11.682], [-7.626, 4.077, 11.739], [-1.897, -0.049, 11.921], [-7.996, -4.498, 12.136], [-3.637, 1.921, 12.19], [-8.841, -0.05, 13.73], [-5.417, 0.542, 13.745], [-9.325, 2.741, 13.763], [-4.566, 5.965, 13.803], [-5.839, 3.446, 13.78], [-6.001, -4.647, 13.863], [-6.615, -1.973, 13.915], [-2.322, 4.098, 13.874], [-3.232, -1.266, 13.938], [-1.846, 1.272, 13.971], [-7.225, 1.006, 15.682], [-2.972, 6.993, 15.736], [-3.788, 1.686, 15.696], [-7.733, 3.752, 15.713], [-4.263, 4.454, 15.722], [-8.48, -1.534, 15.76], [-7.942, -4.293, 15.775], [-1.544, -0.283, 15.758], [-4.501, -3.639, 15.778], [-5.044, -0.884, 15.789], [-6.094, -4.715, 17.635], [-8.782, -0.03, 17.62], [-1.876, 1.29, 17.609], [-4.549, 5.952, 17.63], [-5.348, 0.635, 17.618], [-6.63, -1.956, 17.68], [-9.314, 2.716, 17.662], [-2.398, 4.047, 17.648], [-3.166, -1.287, 17.68], [-5.866, 3.39, 17.638], [-7.188, 0.971, 19.521], [-7.962, -4.357, 19.513], [-2.956, 6.974, 19.517], [-3.726, 1.642, 19.51], [-4.496, -3.683, 19.517], [-7.745, 3.85, 19.561], [-8.516, -1.478, 19.558], [-1.582, -0.139, 19.559], [-4.285, 4.516, 19.554], [-5.047, -0.805, 19.566], [-9.307, 2.655, 20.817], [-2.387, 3.983, 20.801], [-3.148, -1.337, 20.818], [-5.845, 3.322, 20.802], [-6.615, -2.008, 20.809], [-8.182, -3.212, 22.054], [-3.174, 8.122, 22.065], [-3.953, 2.784, 22.06], [-4.713, -2.54, 22.061], [-7.407, 2.126, 22.059], [-8.733, -0.334, 22.103], [-1.81, 1.003, 22.109], [-4.503, 5.664, 22.103], [-5.268, 0.339, 22.107], [-6.041, -4.988, 22.099], [-9.287, 2.587, 23.982], [-2.37, 3.932, 23.94], [-3.138, -1.4, 23.972], [-5.838, 3.26, 23.958], [-6.599, -2.061, 23.94], [-7.882, -4.652, 24.002], [-2.911, 6.686, 23.989], [-3.66, 1.356, 24.011], [-6.371, 6.006, 24.0], [-7.135, 0.698, 23.986]]}}, {"contact_face": "(001)", "contact_strains_percent": [5.1, -5.6], "area_angstrom2": 89.7, "formula": "Cu5Hf41Si150", "electron_barrier_eV": 0.48, "hole_barrier_eV": 0.64, "interface_energy_J_per_m2": -0.03, "rough_electron_barriers_at_the_semiconductors_upper_and_lower_faces_from_the_field_in_its_middle_eV": [0.64, 0.32], "k_mesh": [4, 4, 1], "largest_force_eV_per_angstrom": 0.072, "relaxation_settled": true, "thickest_mixed_layer_angstrom": 0.5, "contact_atoms": 86, "contact_atoms_over_3.6_angstrom_from_the_semiconductors": 64, "structure_from_the_learned_potential": {"lattice_angstrom": [[-1.923, 9.993, 0.0], [-7.693, -6.662, 0.0], [1.817, 2.38, 40.781]], "species": ["Hf", "Hf", "Hf", "Hf", "Si", "Si", "Si", "Hf", "Si", "Si", "Hf", "Hf", "Si", "Hf", "Si", "Si", "Si", "Si", "Hf", "Hf", "Si", "Si", "Si", "Si", "Si", "Si", "Si", "Si", "Si", "Si", "Si", "Si", "Si", "Si", "Si", "Si", "Si", "Si", "Si", "Si", "Si", "Si", "Si", "Si", "Si", "Si", "Si", "Si", "Si", "Si", "Si", "Si", "Si", "Si", "Si", "Si", "Si", "Si", "Si", "Si", "Si", "Si", "Si", "Si", "Si", "Si", "Si", "Si", "Si", "Si", "Si", "Si", "Si", "Si", "Si", "Si", "Si", "Si", "Si", "Si", "Si", "Si", "Si", "Si", "Si", "Si", "Si", "Si", "Si", "Si", "Si", "Si", "Si", "Si", "Si", "Si", "Si", "Si", "Si", "Si", "Si", "Si", "Si", "Si", "Si", "Si", "Si", "Si", "Si", "Si", "Si", "Si", "Si", "Si", "Si", "Si", "Si", "Si", "Si", "Si", "Si", "Si", "Si", "Si", "Si", "Si", "Si", "Si", "Si", "Hf", "Si", "Si", "Hf", "Hf", "Hf", "Si", "Si", "Si", "Hf", "Si", "Hf", "Hf", "Hf", "Si", "Si", "Hf", "Hf", "Si", "Si", "Si", "Hf", "Si", "Si", "Si", "Si", "Si", "Hf", "Hf", "Hf", "Hf", "Hf", "Hf", "Hf", "Hf", "Hf", "Hf", "Si", "Si", "Si", "Si", "Si", "Cu", "Cu", "Cu", "Cu", "Cu", "Si", "Si", "Si", "Si", "Si", "Hf", "Hf", "Hf", "Hf", "Hf", "Hf", "Hf", "Hf", "Hf", "Hf", "Si", "Si", "Si", "Si", "Si"], "cartesian_positions_angstrom": [[-2.099, -0.502, -15.489], [-7.475, -0.494, -15.458], [-5.163, 6.163, -15.462], [-0.948, 2.83, -15.465], [-2.519, 5.258, -15.468], [-3.678, 1.898, -15.472], [-9.07, 1.928, -15.459], [-6.304, 2.829, -15.446], [-4.85, -1.449, -15.456], [-6.012, -4.771, -15.438], [-3.744, 3.796, -13.629], [-2.686, 7.163, -13.609], [-2.24, 1.418, -13.578], [-4.875, 0.439, -13.566], [-1.048, 4.771, -13.563], [-3.413, -1.913, -13.554], [-7.633, 1.406, -13.548], [-6.462, 4.705, -13.528], [-7.293, -6.234, -13.48], [-6.037, -2.927, -13.47], [-1.784, -1.122, -11.601], [-7.66, -4.382, -11.501], [-3.892, 2.151, -11.433], [-5.83, -1.083, -11.424], [-1.882, 5.456, -11.404], [-5.808, 5.469, -11.349], [-7.684, 2.177, -11.306], [-3.826, 6.643, -10.724], [-3.782, -0.108, -10.717], [-1.942, 3.231, -10.632], [-7.654, -6.618, -10.59], [-5.763, -3.32, -10.56], [-5.765, 3.273, -10.497], [-7.722, -0.04, -10.493], [-3.824, 6.662, -8.314], [-3.829, 0.002, -8.316], [-1.936, 3.324, -8.263], [-7.681, -6.633, -8.236], [-5.761, -3.297, -8.217], [-5.768, 3.325, -8.175], [-7.704, 0.001, -8.175], [-3.815, -2.205, -7.486], [-1.93, 1.115, -7.472], [-3.836, 4.455, -7.464], [-1.932, 7.79, -7.463], [-5.749, 1.093, -7.456], [-7.685, 4.465, -7.452], [-7.709, -2.225, -7.452], [-7.693, -2.221, -5.104], [-1.923, 7.773, -5.104], [-5.77, 1.11, -5.104], [-7.693, 4.442, -5.104], [-1.923, 1.11, -5.104], [-3.846, 4.442, -5.104], [-3.846, -2.221, -5.104], [-5.77, -1.11, -4.318], [-7.693, 2.221, -4.318], [-3.846, 2.221, -4.318], [-5.77, 5.552, -4.318], [-7.693, -4.442, -4.318], [-1.923, 5.552, -4.318], [-1.923, -1.11, -4.318], [-5.77, -1.11, -1.963], [-7.693, 2.221, -1.963], [-3.846, 2.221, -1.963], [-5.77, 5.552, -1.963], [-7.693, -4.442, -1.963], [-1.923, 5.552, -1.963], [-1.923, -1.11, -1.963], [-3.846, 0.0, -1.178], [-5.77, 3.331, -1.178], [-1.923, 3.331, -1.178], [-3.846, 6.662, -1.178], [-5.77, -3.331, -1.178], [-7.693, 0.0, -1.178], [-1.923, 9.993, -1.178], [-3.846, 0.0, 1.178], [-5.77, 3.331, 1.178], [-1.923, 3.331, 1.178], [-3.846, 6.662, 1.178], [-5.77, -3.331, 1.178], [-7.693, 0.0, 1.178], [-1.923, 9.993, 1.178], [-1.923, 1.11, 1.963], [-3.846, 4.442, 1.963], [-7.693, -2.221, 1.963], [-1.923, 7.773, 1.963], [-3.846, -2.221, 1.963], [-5.77, 1.11, 1.963], [-7.693, 4.442, 1.963], [-1.923, 1.11, 4.318], [-3.846, 4.442, 4.318], [-7.693, -2.221, 4.318], [-1.923, 7.773, 4.318], [-3.846, -2.221, 4.318], [-5.77, 1.11, 4.318], [-7.693, 4.442, 4.318], [-7.693, -4.442, 5.104], [-1.923, 5.552, 5.104], [-5.77, -1.11, 5.104], [-7.693, 2.221, 5.104], [-1.923, -1.11, 5.104], [-3.846, 2.221, 5.104], [-5.77, 5.552, 5.104], [-5.766, 5.545, 7.435], [-1.923, -1.116, 7.454], [-7.762, -4.401, 7.452], [-5.821, -1.12, 7.472], [-1.93, 5.471, 7.466], [-7.711, 2.2, 7.487], [-3.742, 2.254, 7.488], [-5.729, 3.308, 8.135], [-5.789, -3.372, 8.175], [-3.869, -0.003, 8.183], [-3.831, 6.647, 8.18], [-0.021, 0.046, 8.231], [-7.77, -0.033, 8.296], [-1.87, 3.361, 8.56], [-5.646, 3.282, 10.439], [-6.055, -3.404, 10.482], [-3.996, -0.114, 10.513], [-3.964, 6.732, 10.517], [-0.11, 0.244, 10.596], [-7.946, -0.193, 10.687], [-5.945, 1.032, 11.188], [-2.074, 7.975, 11.193], [-3.69, 4.496, 11.244], [-7.547, 4.376, 11.274], [-4.069, -2.356, 11.306], [-0.916, 3.768, 11.371], [-2.176, 0.938, 11.713], [-7.095, -1.29, 13.138], [-5.617, -3.672, 13.209], [-2.108, 6.193, 13.217], [-4.382, -0.402, 13.248], [-1.708, -1.412, 13.244], [-4.837, 5.254, 13.256], [-0.503, 1.996, 13.298], [-8.679, 2.944, 13.315], [-5.951, 1.982, 13.331], [-3.214, 2.873, 13.382], [-1.859, 0.552, 15.124], [-8.416, -2.742, 15.143], [-5.686, -1.84, 15.159], [-2.207, 8.101, 15.162], [-4.943, 7.22, 15.151], [-7.282, 0.534, 15.172], [-6.793, -5.148, 15.184], [-3.374, 4.819, 15.187], [-4.526, 1.45, 15.208], [-6.1, 3.885, 15.203], [-1.741, -1.351, 17.045], [-4.823, 5.322, 17.063], [-0.592, 1.988, 17.044], [-5.99, 1.968, 17.068], [-7.125, -1.358, 17.065], [-4.381, -0.447, 17.093], [-5.523, -3.755, 17.098], [-3.231, 2.893, 17.083], [-8.622, 2.894, 17.075], [-2.072, 6.219, 17.093], [-7.216, 0.541, 18.974], [-8.371, -2.79, 18.969], [-6.059, 3.873, 18.965], [-1.828, 0.543, 18.961], [-4.904, 7.21, 18.968], [-2.294, 8.168, 18.984], [-3.449, 4.834, 18.991], [-6.912, -5.158, 18.981], [-4.601, 1.503, 18.989], [-5.756, -1.825, 18.999], [-2.038, 6.213, 20.246], [-3.189, 2.88, 20.247], [-8.577, 2.882, 20.241], [-4.343, -0.45, 20.246], [-5.5, -3.784, 20.243], [-4.084, -2.406, 21.499], [-7.159, 4.256, 21.498], [-2.933, 0.924, 21.499], [-8.316, 0.93, 21.504], [-1.78, 4.26, 21.503], [-6.86, -1.438, 21.523], [-8.015, -4.775, 21.517], [-5.705, 1.891, 21.526], [-3.399, 8.546, 21.521], [-4.551, 5.221, 21.527], [-1.994, 6.204, 23.403], [-3.154, 2.864, 23.403], [-8.532, 2.874, 23.398], [-4.313, -0.472, 23.399], [-5.459, -3.793, 23.392], [-4.648, 7.118, 23.443], [-5.79, 3.793, 23.442], [-1.571, 0.451, 23.423], [-6.94, 0.46, 23.436], [-8.097, -2.871, 23.42]]}, "structure_relaxed_in_r2scan": {"lattice_angstrom": [[-1.923, 9.993, 0.0], [-7.693, -6.662, 0.0], [1.84, 2.368, 40.831]], "species": ["Hf", "Hf", "Hf", "Hf", "Si", "Si", "Si", "Hf", "Si", "Si", "Hf", "Hf", "Si", "Hf", "Si", "Si", "Si", "Si", "Hf", "Hf", "Si", "Si", "Si", "Si", "Si", "Si", "Si", "Si", "Si", "Si", "Si", "Si", "Si", "Si", "Si", "Si", "Si", "Si", "Si", "Si", "Si", "Si", "Si", "Si", "Si", "Si", "Si", "Si", "Si", "Si", "Si", "Si", "Si", "Si", "Si", "Si", "Si", "Si", "Si", "Si", "Si", "Si", "Si", "Si", "Si", "Si", "Si", "Si", "Si", "Si", "Si", "Si", "Si", "Si", "Si", "Si", "Si", "Si", "Si", "Si", "Si", "Si", "Si", "Si", "Si", "Si", "Si", "Si", "Si", "Si", "Si", "Si", "Si", "Si", "Si", "Si", "Si", "Si", "Si", "Si", "Si", "Si", "Si", "Si", "Si", "Si", "Si", "Si", "Si", "Si", "Si", "Si", "Si", "Si", "Si", "Si", "Si", "Si", "Si", "Si", "Si", "Si", "Si", "Si", "Si", "Si", "Si", "Si", "Si", "Hf", "Si", "Si", "Hf", "Hf", "Hf", "Si", "Si", "Si", "Hf", "Si", "Hf", "Hf", "Hf", "Si", "Si", "Hf", "Hf", "Si", "Si", "Si", "Hf", "Si", "Si", "Si", "Si", "Si", "Hf", "Hf", "Hf", "Hf", "Hf", "Hf", "Hf", "Hf", "Hf", "Hf", "Si", "Si", "Si", "Si", "Si", "Cu", "Cu", "Cu", "Cu", "Cu", "Si", "Si", "Si", "Si", "Si", "Hf", "Hf", "Hf", "Hf", "Hf", "Hf", "Hf", "Hf", "Hf", "Hf", "Si", "Si", "Si", "Si", "Si"], "cartesian_positions_angstrom": [[-2.136, -0.5, -15.575], [-7.507, -0.454, -15.487], [-5.211, 6.171, -15.517], [-0.984, 2.843, -15.515], [-2.558, 5.276, -15.489], [-3.695, 1.884, -15.518], [-9.097, 1.944, -15.499], [-6.328, 2.838, -15.485], [-4.889, -1.442, -15.497], [-6.054, -4.764, -15.466], [-3.742, 3.742, -13.67], [-2.698, 7.19, -13.646], [-2.224, 1.382, -13.625], [-4.851, 0.431, -13.582], [-1.045, 4.773, -13.586], [-3.412, -1.906, -13.617], [-7.659, 1.425, -13.557], [-6.482, 4.688, -13.554], [-7.301, -6.252, -13.489], [-6.02, -2.93, -13.477], [-1.761, -1.062, -11.65], [-7.666, -4.39, -11.534], [-3.968, 2.208, -11.431], [-5.806, -1.077, -11.426], [-1.854, 5.442, -11.418], [-5.809, 5.472, -11.388], [-7.672, 2.172, -11.299], [-3.821, 6.677, -10.764], [-3.769, -0.061, -10.707], [-1.948, 3.221, -10.641], [-7.645, -6.607, -10.565], [-5.771, -3.314, -10.567], [-5.794, 3.3, -10.444], [-7.696, -0.044, -10.494], [-3.817, 6.649, -8.336], [-3.825, -0.001, -8.315], [-1.935, 3.311, -8.272], [-7.674, -6.644, -8.222], [-5.757, -3.307, -8.221], [-5.788, 3.322, -8.136], [-7.703, -0.013, -8.176], [-3.807, -2.214, -7.496], [-1.925, 1.106, -7.469], [-3.837, 4.445, -7.469], [-1.929, 7.778, -7.465], [-5.75, 1.081, -7.453], [-7.694, 4.462, -7.433], [-7.707, -2.239, -7.455], [-7.693, -2.221, -5.104], [-1.923, 7.773, -5.104], [-5.77, 1.11, -5.104], [-7.693, 4.442, -5.104], [-1.923, 1.11, -5.104], [-3.846, 4.442, -5.104], [-3.846, -2.221, -5.104], [-5.77, -1.11, -4.318], [-7.693, 2.221, -4.318], [-3.846, 2.221, -4.318], [-5.77, 5.552, -4.318], [-7.693, -4.442, -4.318], [-1.923, 5.552, -4.318], [-1.923, -1.11, -4.318], [-5.77, -1.11, -1.963], [-7.693, 2.221, -1.963], [-3.846, 2.221, -1.963], [-5.77, 5.552, -1.963], [-7.693, -4.442, -1.963], [-1.923, 5.552, -1.963], [-1.923, -1.11, -1.963], [-3.846, 0.0, -1.178], [-5.77, 3.331, -1.178], [-1.923, 3.331, -1.178], [-3.846, 6.662, -1.178], [-5.77, -3.331, -1.178], [-7.693, 0.0, -1.178], [-1.923, 9.993, -1.178], [-3.846, 0.0, 1.178], [-5.77, 3.331, 1.178], [-1.923, 3.331, 1.178], [-3.846, 6.662, 1.178], [-5.77, -3.331, 1.178], [-7.693, 0.0, 1.178], [-1.923, 9.993, 1.178], [-1.923, 1.11, 1.963], [-3.846, 4.442, 1.963], [-7.693, -2.221, 1.963], [-1.923, 7.773, 1.963], [-3.846, -2.221, 1.963], [-5.77, 1.11, 1.963], [-7.693, 4.442, 1.963], [-1.923, 1.11, 4.318], [-3.846, 4.442, 4.318], [-7.693, -2.221, 4.318], [-1.923, 7.773, 4.318], [-3.846, -2.221, 4.318], [-5.77, 1.11, 4.318], [-7.693, 4.442, 4.318], [-7.693, -4.442, 5.104], [-1.923, 5.552, 5.104], [-5.77, -1.11, 5.104], [-7.693, 2.221, 5.104], [-1.923, -1.11, 5.104], [-3.846, 2.221, 5.104], [-5.77, 5.552, 5.104], [-5.771, 5.56, 7.431], [-1.924, -1.106, 7.453], [-7.766, -4.377, 7.447], [-5.806, -1.096, 7.472], [-1.927, 5.48, 7.463], [-7.706, 2.211, 7.484], [-3.725, 2.283, 7.493], [-5.725, 3.324, 8.126], [-5.787, -3.351, 8.166], [-3.853, 0.028, 8.18], [-3.833, 6.655, 8.175], [-0.019, 0.06, 8.202], [-7.762, -0.021, 8.282], [-1.86, 3.382, 8.573], [-5.662, 3.304, 10.435], [-6.111, -3.42, 10.464], [-4.038, -0.162, 10.502], [-4.004, 6.692, 10.516], [-0.106, 0.171, 10.567], [-7.918, -0.235, 10.681], [-5.956, 1.047, 11.168], [-2.067, 7.907, 11.181], [-3.662, 4.46, 11.236], [-7.574, 4.377, 11.265], [-4.103, -2.377, 11.305], [-0.903, 3.822, 11.422], [-2.13, 0.817, 11.875], [-7.081, -1.263, 13.186], [-5.642, -3.648, 13.186], [-2.093, 6.224, 13.25], [-4.364, -0.399, 13.237], [-1.773, -1.424, 13.247], [-4.828, 5.271, 13.266], [-0.497, 2.02, 13.337], [-8.724, 2.964, 13.302], [-5.97, 1.964, 13.326], [-3.228, 2.869, 13.406], [-1.836, 0.551, 15.154], [-8.397, -2.741, 15.172], [-5.662, -1.841, 15.172], [-2.2, 8.116, 15.172], [-4.928, 7.224, 15.194], [-7.285, 0.536, 15.202], [-6.751, -5.149, 15.197], [-3.36, 4.817, 15.191], [-4.525, 1.433, 15.221], [-6.084, 3.87, 15.205], [-1.746, -1.34, 17.067], [-4.829, 5.314, 17.079], [-0.592, 1.993, 17.066], [-5.985, 1.964, 17.08], [-7.125, -1.358, 17.089], [-4.39, -0.447, 17.122], [-5.526, -3.754, 17.123], [-3.248, 2.898, 17.098], [-8.63, 2.899, 17.087], [-2.081, 6.228, 17.106], [-7.21, 0.542, 18.982], [-8.366, -2.788, 18.973], [-6.056, 3.866, 18.972], [-1.822, 0.545, 18.972], [-4.891, 7.205, 18.976], [-2.285, 8.163, 18.995], [-3.443, 4.83, 18.999], [-6.898, -5.161, 18.994], [-4.588, 1.503, 19.005], [-5.745, -1.832, 19.019], [-2.037, 6.212, 20.259], [-3.19, 2.884, 20.263], [-8.584, 2.878, 20.252], [-4.341, -0.451, 20.258], [-5.492, -3.788, 20.254], [-4.094, -2.405, 21.507], [-7.165, 4.251, 21.503], [-2.946, 0.923, 21.504], [-8.323, 0.93, 21.52], [-1.779, 4.26, 21.509], [-6.86, -1.432, 21.533], [-8.018, -4.783, 21.528], [-5.709, 1.896, 21.538], [-3.404, 8.536, 21.54], [-4.551, 5.219, 21.544], [-1.977, 6.199, 23.422], [-3.144, 2.86, 23.403], [-8.516, 2.875, 23.408], [-4.306, -0.485, 23.415], [-5.447, -3.801, 23.396], [-4.654, 7.11, 23.452], [-5.792, 3.795, 23.449], [-1.574, 0.438, 23.42], [-6.931, 0.462, 23.456], [-8.079, -2.878, 23.417]]}}], "notes_on_the_results": {"notes": ["a negative interface energy may mean that the two crystals gain by reacting, or may come from where a free chemical potential was put in its range. The barrier is that of the arrangements found, and another search could give a different one", "the search could add or remove atoms at the chemical potentials given, as if from a reservoir, and the interface energy includes what that gained; had the two crystals been their only source, with pure elements left over, the same cells would give 1.71 J/m², or less if those elements reacted in turn"]}, "run_times": ["structure search with the learned potential PET-MAD, 3 runs (196 to 230 atoms): 932 to 1,353 s each on 16 vCPUs (AMD EPYC).", "r²SCAN relaxation in our DFT code, 3 runs (196 to 230 atoms): 242 to 518 s each on 16 vCPUs (AMD EPYC, Intel Xeon).", "r²SCAN single point in our DFT code (230 atoms): 912 s on 60 vCPUs (AMD EPYC).", "r²SCAN single point in our DFT code, 2 runs (196 to 201 atoms): 386 to 524 s each on 16 vCPUs (AMD EPYC, Intel Xeon)."]}